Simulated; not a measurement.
{"step": "HCl* → Cl* + H*", "covered_by": "Cl*, 9 in the cell, or 8.0 a nm²", "face": "Mo(110)", "about": "Part of a network of reactions for the thermal atomic layer deposition of Mo on itself. The slab was cut from the crystal at rev-vdW-DF2's lattice (a = 3.149 Å), and is 6.7 Å thick, with its lowest 50% of atoms held. In rev-vdW-DF2's tests of this slab with Cl, CO and an adatom, a finer k-mesh than the energies' moved an energy of adsorption by up to 0.03 eV (1.5%), a wider cell (where the site was the same) by 0.02 eV (0.8%), and more held layers by 0.02 eV (0.9%), where the percentages are of those energies' mean size. ", "method": "Plane-wave PAW DFT in our DFT code. rev-vdW-DF2 made the structures and vibrations, from starts that learned potentials proposed, and r²SCAN+rVV10, optB88-vdW and RPBE are single points on those structures. optB88-vdW is close kin to rev-vdW-DF2, so their agreement shows little. RPBE has no dispersion, so it binds large fragments too weakly, to the slab and to each other. A star marks what is adsorbed. Energies are electronic, with no zero-point energy unless they say so. PET-MAD ran with D3 dispersion. The slab is Mo64, with its lowest 32 atoms held, in a cell of 1.12 nm² by 25 Å, with a dipole correction. Its k-mesh is 2×2 shifted for structures and 3×3 for energies, which are extrapolated from a Gaussian smearing of 0.2 eV. Each energy had a search for lower electronic states. rev-vdW-DF2's also tested for a magnet, and the other methods have spin only where it found one. In a bond or a structure the slab's atoms are marked (s) and the layer's (l), and z is from the slab's highest atom under the layer alone. Atoms count as bonded within 1.22 times the sum of their covalent radii plus 0.1 Å, and hollows of different stacking aren't told apart. Wavenumbers are with the slab held still, so by the reduced mass the stretch of a bond to one of its atoms is too low, by up to about half where that atom is much the lighter. The layer is held still too, so the stretch of a heavy atom's bond to one of its light atoms can be several times too low. The layer's copies are spectators, and whatever the equation names is added to them. Every structure has that same count, which stay whole on the slab but are arranged anew, and its energy is taken against the layer alone, as its own search arranged it, which needn't be the lowest way. What is added can squeeze the spectators into the rest of a small cell, which can cost more than on a wide face at this coverage. Only a metal atom that is added, bare or in a complex, may bond to spectators, and not if one of its ligands is their like. Any other bond to one counts as another species, and so as another step. Whether such a layer would form, or last at a process's temperature, isn't tested here. Each reactant and product is at its lowest found, in a cell of its own with the whole layer.", "the_layer_alone_in_rev-vdW-DF2": {"copies_by_their_bonds": {"Cl to 3 Mo": 8, "Cl to 4 Mo": 1}}, "search": "The learned potential PET-MAD began 18 scans and 40 guesses with the bonds half made, tried tops in 112 further arrangements of the spectators, and refined the lowest. DFT tried 3 of its lowest paths, and a lower one may exist. Moves between sites, of the spectators too, are taken to be faster than the step.", "known_errors": ["Against 15 barriers of small molecules on Ru, Rh, Ir and NiAl, derived from measurements (three are those of functionals that match molecular beams, one of them RPBE), the mean absolute error was 0.41 eV (46% of the mean size) in rev-vdW-DF2, 0.50 (55%) in r²SCAN+rVV10, 0.35 (39%) in optB88-vdW and 0.16 (18%) in RPBE. On average rev-vdW-DF2 put the 7 from the gas 0.56 eV (77%) too low, the 5 splittings on the surface 0.29 eV (31%) too low and the 3 recombinations 0.28 eV (22%) too high. In rev-vdW-DF2, 29 differences between them of over 0.2 eV (0.87 on average) were 58% off, and 86% had the right sign. So rev-vdW-DF2 missed our pass mark (0.2 eV and 25%, with differences under 50% off and 85% right in sign). RPBE met it. Trends between faces are barely tested. No measured case had a halogen, a precursor or a large ligand, or was on Mo or a silicide.", "That check is of clean faces. Among spectators only two values were checked, water's binding among O on Ru and CO's barrier to burning among O on Rh (with 0.44 of a layer, against the measured 0.5), and the mean absolute error was 0.18 eV (20% of the mean size) in rev-vdW-DF2, 0.33 (37%) in r²SCAN+rVV10, 0.18 (21%) in optB88-vdW and 0.27 (30%) in RPBE. These are too few for a pass.", "A lower arrangement may exist. A fragment that is no step's reactant has seldom had such a start.", "Of 161 random states and tops on covered faces, a search twice as long from another seed found one lower by over 0.1 eV for 29 (18%), by 1.12 eV at most, and only a higher one for 25. It found one for 1 of the 2 that had none.", "In 14 random cases with no spin in the narrower cells, VASP's r²SCAN+rVV10 gave the saddles' heights over their two ends within 0.008 eV of this program's on average (1.0% of their mean size), and 0.04 eV at worst."], "outcome": "The top is a saddle that was converged on DFT's forces, with a negative curvature along its mode. DFT relaxations from its two sides gave the structures before and after it. Those could stop at 0.05 eV/Å, so either may be a shelf and no true minimum. The saddle's mode hardly changes the reacting Cl–H distance, so it's mainly another motion, such as a turn, a slide or an approach to the slab.", "top_above_the_reactants_eV": {"covered": {"rev-vdW-DF2": 0.4, "r²SCAN+rVV10": 0.49, "optB88-vdW": 0.4, "RPBE": 0.81, "range": "0.41 eV, 78% of their mean size (0.09 eV without RPBE)"}}, "top_above_the_free_molecule_eV": {"covered": {"rev-vdW-DF2": 0.21, "r²SCAN+rVV10": 0.28, "optB88-vdW": 0.16, "RPBE": 0.88, "range": "0.72 eV, 188% of their mean size (0.12 eV without RPBE)", "signs": "agree"}}, "top_above_the_products_eV": {"covered": {"rev-vdW-DF2": 1.78, "r²SCAN+rVV10": 2.05, "optB88-vdW": 1.65, "RPBE": 1.51, "range": "0.54 eV, 31% of their mean size (0.40 eV without RPBE)"}}, "reaction_energy_eV": {"covered": {"rev-vdW-DF2": -1.38, "r²SCAN+rVV10": -1.56, "optB88-vdW": -1.25, "RPBE": -0.7, "range": "0.86 eV, 70% of their mean size (0.31 eV without RPBE)", "signs": "agree"}, "clean": {"rev-vdW-DF2": -2.49, "r²SCAN+rVV10": -2.68, "optB88-vdW": -2.47, "RPBE": -2.27}}, "rates": {"about": "By transition-state theory, at kT/h over the highest in free energy of the top and the two sides, with no tunnelling, diffusion or count of equivalent paths. Where two fragments meet, a constant is per site, and is to be multiplied by both coverages. The adsorbate's atoms vibrate harmonically on a rigid slab, with imaginary modes and those under 50 cm⁻¹ raised to that, which understates the entropy of what is loosely bound. They leave out the layer's own vibrations and the entropy of its arrangements.", "°C": [200, 300, 400], "forward": {"rev-vdW-DF2_zero_point_change_to_the_top_eV": -0.02, "rev-vdW-DF2_prefactor_over_the_top_at_300_°C_per_s": "3.8e+11", "log10_rate_constant_per_s": {"rev-vdW-DF2": [7.5, 8.2, 8.7], "r²SCAN+rVV10": [6.5, 7.4, 8.0], "optB88-vdW": [7.5, 8.2, 8.7], "RPBE": [3.2, 4.6, 5.7], "range": [4.3, 3.6, 3.0], "range_without_RPBE": [1.0, 0.8, 0.7]}}, "backward": {"rev-vdW-DF2_zero_point_change_to_the_top_eV": -0.03, "rev-vdW-DF2_prefactor_over_the_top_at_300_°C_per_s": "5.6e+13", "log10_rate_constant_per_s": {"rev-vdW-DF2": [-4.9, -1.6, 0.8], "r²SCAN+rVV10": [-7.8, -4.0, -1.3], "optB88-vdW": [-3.6, -0.5, 1.7], "RPBE": [-2.1, 0.8, 2.8], "range": [5.7, 4.8, 4.1], "range_without_RPBE": [4.2, 3.5, 3.0]}}, "from_the_gas": {"about": "Of an ideal gas that is trapped at every collision, and then either leaves or takes this step, on 15 sites a nm². It assumes a free way to where the path begins, which may be a ready hole in the layer, so the real chance may be orders of magnitude lower.", "collisions_per_site_and_s_at_10_Pa": [13000.0, 12000.0, 11000.0], "log10_chance_per_collision_if_the_way_in_is_free": {"rev-vdW-DF2": [-4.6, -4.1, -3.7], "r²SCAN+rVV10": [-5.4, -4.8, -4.3], "optB88-vdW": [-4.1, -3.7, -3.4], "RPBE": [-11.7, -10.0, -8.7], "range": [7.6, 6.3, 5.3], "range_without_RPBE": [1.3, 1.1, 0.9]}}}, "in_rev-vdW-DF2": {"apart": {"HCl*": "it lies clear of the slab", "Cl*": "Cl to 3 Mo", "H*": "H to 3 Mo"}, "along_the_path": {"before": {"eV_against_the_top_on_the_structures_mesh": -0.07, "parting_Cl1–H2_Å": 1.35, "bonded": "Cl to 1 Mo"}, "top": {"eV_against_the_top_on_the_structures_mesh": 0.0, "parting_Cl1–H2_Å": 1.33, "bonded": "Cl to 1 Mo"}, "after": {"eV_against_the_top_on_the_structures_mesh": -1.29, "parting_Cl1–H2_Å": 2.55, "bonded": "Cl to 1 Mo; H to 3 Mo"}}, "at_the_top": {"bonds_to_the_slab_Å": {"Cl1–Mo(s)": [2.76]}, "own_bonds_Å": {"Cl1–H2": 1.33}, "bader_charge_e": -0.02, "bader_charges_e": {"Cl1": -0.3, "H2": 0.29}, "work_function_eV": {"the_layer_alone": 4.59, "with_it": 4.83}, "wavenumbers_cm-1": "285i 96 105 148 329 2356", "to_the_nearest_spectators_Å": ["Cl1–Cl(l) 3.15", "Cl1–Cl(l) 3.20", "Cl1–Cl(l) 3.42"], "structure_Å": "Cl1 0.00 0.00 2.45; H2 -1.13 -0.59 2.07; Mo(s) 0.00 0.07 -0.31; Cl(l) -2.50 1.72 1.62; Cl(l) 2.55 -1.73 1.60; Cl(l) -0.82 -3.21 1.62"}}, "notes": ["On the clean face's lowest proposed path DFT found no saddle, as it only falls towards the products, so there is no top to compare.", "HCl* is bound differently on the clean face (Cl to 1 Mo), so the two faces' values are of unlike states."], "doubts": ["The barrier to getting through the layer from the gas has no estimate here, and may be what limits this step.", "Some of these results are doubtful; see the notes after them."], "notes_on_the_results": {"doubts": ["In rev-vdW-DF2 1 of 6 starts of HCl* didn't stay as they were. The lowest of those bonded to a spectator, or changed or pushed off one, 0.01 eV below the given state, which may be short-lived.", "In rev-vdW-DF2 4 of 5 starts of HCl* on the clean face didn't stay as they were. The lowest of those became Cl* + H*, 2.54 eV below the given state, which may be short-lived."]}, "run_times": ["a search for a fragment's layers with the learned potential PET-MAD (80 atoms): 1,005 s on 16 vCPUs (AMD EPYC).", "anneals by molecular dynamics, and relaxations with a learned potential, and not DFT (73 atoms): 76 s on one shared H100.", "relaxations with a learned potential, and not DFT (73 atoms): 2 s on one shared H100.", "rev-vdW-DF2 relaxation of a slab in our DFT code, 5 runs (73 atoms): 45 to 82 s each on 16 vCPUs (AMD EPYC).", "rev-vdW-DF2 single point on a slab in our DFT code, with a search for lower electronic states, 4 runs (73 to 75 atoms): 20 to 285 s each on 16 vCPUs (AMD EPYC).", "a search for a fragment's poses with the learned potential PET-MAD (66 atoms): 84 s on 16 vCPUs (AMD EPYC).", "a search for a step's saddles with the learned potential PET-MAD, 2 runs (66 to 75 atoms): 232 to 1,931 s each on 16 vCPUs (AMD EPYC, Intel Xeon).", "a search for a fragment's poses among spectators with the learned potential PET-MAD (75 atoms): 235 s on 16 vCPUs (Intel Xeon).", "rev-vdW-DF2 search for a saddle and its ends in our DFT code, with the learned potential PET-MAD choosing the steps (75 atoms): 2,270 s on 16 vCPUs (Intel Xeon).", "r²SCAN+rVV10 single point on a slab in our DFT code, with a search for lower electronic states, 2 runs (73 to 75 atoms): 122 to 239 s each on 16 vCPUs (AMD EPYC, Intel Xeon).", "optB88-vdW single point on a slab in our DFT code, with a search for lower electronic states, 2 runs (73 to 75 atoms): 48 to 220 s each on 16 vCPUs (AMD EPYC, Intel Xeon).", "RPBE single point on a slab in our DFT code, with a search for lower electronic states, 2 runs (73 to 75 atoms): 36 to 158 s each on 16 vCPUs (AMD EPYC, Intel Xeon).", "rev-vdW-DF2 force constants of an adsorbate by finite differences in our DFT code (75 atoms): 261 s on 16 vCPUs (Intel Xeon)."]}